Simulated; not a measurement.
{"property": "XPS core-level shifts at a defect", "host": "α-Al₂O₃", "formula": "Al2O3", "space_group": "R-3c", "defect": "Ca on a site of Al next to Zr on a site of Al", "symbol": "Ca_Al–Zr_Al(0)", "charge": 0, "series": ["Core-level shifts of Ca in α-Al₂O₃", "Core-level shifts of Zr in α-Al₂O₃", "Core-level shifts of the host's atoms around a guest on a site of Al next to Zr on a site of Al in α-Al₂O₃"], "method": "Every value is calculated by DFT, and not measured, in the plane-wave PAW program VASP 6.6.1. The cell has 190 sites, on a lattice from r²SCAN in our DFT code, with one mean-value k-point, a cutoff of 410 eV and the PAW files Al_GW, Ca_sv, O and Zr_sv. The start is the lowest state of this charge in an earlier search of many sites, shapes and spins, in r²SCAN and HSE06. Its relaxation is in the meta-GGA r²SCAN, as a closed shell. That state's bonds, charges and core levels are used to choose at most three atoms, within 5.5 Å of the defect. On that structure, r²SCAN, the screened hybrid HSE06 and the GGA PBEsol give each one's binding energy as the difference of two total energies (ΔSCF), without and with a whole core hole. Its electron leaves the cell, the valence electrons relax, and the atoms and the other core electrons are held. The hole has no spin, and there is no spin–orbit coupling. Such an energy holds a constant of the PAW file, so only its shift is given, from a reference in the same supercell. Our own code aligns each cell with the perfect one by its far atoms' core levels, and takes out the potential of a charged defect's images, as Kumagai and Oba's point charges (Phys. Rev. B 89, 195205) in the crystal's calculated static permittivity. Bader charges are from critic2, with the smooth valence density summed in the whole density's basins, so they can differ from all-electron ones. The warm-ups start from neutral atoms' density, which in a charged cell draws a harmless warning from VASP's mixer (BRMIX).", "definitions": "A positive shift is to a higher binding energy. It's that between two peaks of one sample, with one Fermi level, in the limit of few defects. A defect that moves the Fermi level also moves all the peaks together, which isn't counted. A charged defect's own potential is counted, with no screening by free carriers or by a nearby defect of the other sign. The initial-state part is from the Kohn–Sham core level in the ground state, and the screening part is the rest, which is negative where the electrons screen the hole better than at the reference. The final state is the one that an SCF with a closed shell reached, and there are no satellites, widths or intensities. Few atoms lie beside a dilute defect, so a shift doesn't show that its peak could be seen. A small v is a vacancy.", "lab_check": "This method missed its lab check, whose mark was a mean miss of 25%. On 36 shifts of a host's atom with one or two known bonds changed, r²SCAN's mean miss was 0.63 eV, or 56% of the measured shifts' mean size (59% in HSE06 and 52% in PBEsol). Of the 34 that were measured at 0.3 eV or more, it gave 33 the right sign and 1 almost no shift, but it gave the smaller shift of Si–H in silicon the wrong sign. All are lines of O, C, Si, Ge or As, so no metal's line was checked, and none was measured at a lone defect in a bulk crystal. They are of the same bond at a surface, at an interface or in a film, where its strain, screening and charge differ. Our shift was too large in 13 of the 14 where our defect was charged (mostly O–H), and too small in 15 of the 22 where it was neutral. On 6 shifts between two forms of a guest, mostly in heavily doped or implanted samples, r²SCAN's mean miss was 2.55 eV (89%), with every sign right. Most of that miss is from two shifts in SiO₂ between forms of opposite charge, which it made about 2.5 times too large.", "known_error": "In our tests in r²SCAN, a cell about twice as large moved 35 shifts at 16 charged defects by a mean 0.02 eV (1.5% of their mean size) and at most 0.08, and 12 shifts at 6 neutral ones by a mean 0.04 eV (6%) and at most 0.15, at a deep defect in silicon. A cutoff of 600 eV with harder PAW files for the light elements moved 20 shifts by a mean 0.01 eV (0.7%). Like atoms' core levels in the perfect cells differ by up to 0.04 eV, and mostly by under 0.01, so a shift of under 0.1 eV means little. Searching 61 defects again, with three times the random moves, found a lower state at 7 of their 183 stable charges (4%).", "lines": [{"line": "Ca 2p", "atom": "Ca1", "which": "the defect's own Ca", "neighbours_in_r²SCAN": "6 O at 2.06 to 2.36 Å", "Bader_charge_in_r²SCAN_e": 1.49, "against": "the line of Ca_Al(-1) in the same crystal", "shift_eV": {"r²SCAN": 0.6, "HSE06": 0.6, "PBEsol": 0.57}, "agreement_between_methods": "The three methods agree on the sign. They span 0.03 eV, or 5% of their mean size.", "parts_in_r²SCAN_eV": {"initial_state": 0.65, "screening": -0.05}, "alignment_and_images_included_in_r²SCAN_eV": 0.43, "reference_sites_in_r²SCAN": [{"neighbours": "6 O at 2.08 to 2.29 Å", "Bader_charge_e": 1.49}]}, {"line": "Zr 3d", "atom": "Zr2", "which": "the defect's own Zr", "neighbours_in_r²SCAN": "6 O at 2.02 to 2.08 Å", "Bader_charge_in_r²SCAN_e": 2.64, "against": "the line of Zr_Al(+1) in the same crystal", "shift_eV": {"r²SCAN": -0.68, "HSE06": -0.67, "PBEsol": -0.67}, "agreement_between_methods": "The three methods agree on the sign. They span 0.01 eV, or 1% of their mean size.", "parts_in_r²SCAN_eV": {"initial_state": -0.7, "screening": 0.02}, "alignment_and_images_included_in_r²SCAN_eV": -0.33, "reference_sites_in_r²SCAN": [{"neighbours": "6 O at 1.98 to 2.15 Å", "Bader_charge_e": 2.63}]}, {"line": "O 1s", "atom": "O11", "which": "the O whose bonds the defect changes most, or one of several such, which is on or near a site of its own, 2.1 Å from the nearest part of the defect", "neighbours_in_r²SCAN": "2 Al at 1.84 to 1.86 Å, 1 Zr at 2.08 Å and 1 Ca at 2.36 Å", "Bader_charge_in_r²SCAN_e": -1.54, "against": "the line of O in the perfect crystal", "shift_eV": {"r²SCAN": -0.46, "HSE06": -0.42, "PBEsol": -0.45}, "agreement_between_methods": "The three methods agree on the sign. They span 0.04 eV, or 9% of their mean size.", "parts_in_r²SCAN_eV": {"initial_state": -0.15, "screening": -0.31}, "alignment_and_images_included_in_r²SCAN_eV": 0.11, "reference_sites_in_r²SCAN": [{"neighbours": "4 Al at 1.86 to 1.97 Å", "Bader_charge_e": -1.67}]}], "structure_in_r²SCAN": {"shape": "One Ca lies 0.37 Å from a 6-fold site of Al, with 6 O at 2.06 to 2.36 Å. One Zr lies on a 6-fold site of Al, with 6 O at 2.02 to 2.08 Å. Those two atoms are 3.02 Å apart.", "largest_force_eV_per_Å": 0.03, "nearest_and_most_shifted_atoms": {"columns": "atom, x, y and z (Å from the defect's middle), Bader charge (e), and initial-state shift (eV; Al 2p, Ca 2p, O 1s and Zr 3d) from its own site in the perfect crystal, or for one of the defect's own atoms from its reference", "rows": ["Ca1 0.000 0.000 -1.511 +1.49 +0.65", "Zr2 0.000 0.000 1.511 +2.64 -0.70", "O3 1.811 -0.114 2.400 -1.56 +0.35", "O4 -0.806 1.625 2.400 -1.56 +0.36", "O5 -1.004 -1.510 2.400 -1.56 +0.35", "O6 -1.110 1.662 -2.030 -1.62 -0.84", "O7 -0.885 -1.791 -2.030 -1.62 -0.84", "O8 1.994 0.130 -2.031 -1.62 -0.84", "O9 0.801 1.407 0.201 -1.54 -0.14", "O10 0.818 -1.398 0.201 -1.54 -0.14", "O11 -1.619 -0.009 0.201 -1.54 -0.15", "Al12 0.006 2.857 1.011 +2.51 +0.07", "Al13 2.472 -1.433 1.011 +2.51 +0.07", "Al14 -2.477 -1.423 1.011 +2.51 +0.07", "Al15 -2.423 1.415 -0.679 +2.51 -0.10", "Al16 2.437 1.391 -0.679 +2.51 -0.10", "O17 -0.724 -4.130 -1.963 -1.67 -0.32", "O18 -3.216 2.692 -1.963 -1.67 -0.32"]}, "references": {"Ca_Al(-1)": "One Ca lies on a 6-fold site of Al, with 6 O at 2.08 to 2.29 Å.", "Zr_Al(+1)": "One Zr lies on a 6-fold site of Al, with 6 O at 1.98 to 2.15 Å."}, "primitive_cell_Å": ["-4.7596 0.0000 0.0000", "2.3798 -4.1219 0.0000", "-2.3798 1.3740 4.3321"], "supercell_matrix": [[-2, -3, -1], [0, 2, -1], [3, 0, -1]], "nearest_image_Å": 12.7}, "run_times": ["r²SCAN relaxation in VASP, with core levels and a triplet's single point, 3 runs (190 atoms): 705 to 839 s each on 16 vCPUs (AMD EPYC, Intel Xeon).", "r²SCAN relaxation of the perfect cell in VASP, with core levels and Bader charges (190 atoms): 284 s on 16 vCPUs (AMD EPYC).", "r²SCAN single point in VASP, and its Bader charges in critic2, 4 runs (190 atoms): 164 to 235 s each on 16 vCPUs (AMD EPYC, Intel Xeon).", "r²SCAN single points without a core hole and with each, in VASP, from a semilocal warm-up, 4 runs (190 atoms): 305 to 980 s each on 16 vCPUs (AMD EPYC, Intel Xeon).", "HSE06 single point without a core hole, in VASP, from a semilocal warm-up, 4 runs (190 atoms): 762 to 1,023 s each on 16 vCPUs (AMD EPYC, Intel Xeon).", "HSE06 single point with a core hole, in VASP, from a semilocal warm-up, 6 runs (190 atoms): 904 to 1,938 s each on 16 vCPUs (AMD EPYC, Intel Xeon).", "PBEsol single points without a core hole and with each, in VASP, from a semilocal warm-up, 4 runs (190 atoms): 247 to 640 s each on 16 vCPUs (AMD EPYC, Intel Xeon).", "PBEsol single point without a core hole, in VASP, from a semilocal warm-up (190 atoms): 63 s on 16 vCPUs (Intel Xeon)."]}